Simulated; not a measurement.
{"title": "Infrared bands before and after a step. First ligand exchange, on Si(100)-(2×1), with one OH and one H on each dimer, and every OH on the same side of the row: Hf(NEtMe)₄ binds at O–H and loses NEtMe as HNEtMe", "sort": "first ligand exchange", "process": "Steps of this sort occur in a precursor's half-cycle of atomic layer deposition. These molecules and this surface are one of many combinations that were calculated for comparison, and need not be a working process.", "equation": "O–H* + Hf(NEtMe)₄ → O–Hf(NEtMe)₃* + HNEtMe", "notation": "A star marks what is bound to the surface. NEtMe is ethylmethylamido.", "surface": "Si(100)-(2×1), with one OH and one H on each dimer, and every OH on the same side of the row", "molecules": ["Hf(NEtMe)₄, tetrakis(ethylmethylamido)hafnium (TEMAH)", "HNEtMe, ethylmethylamine"], "series": [{"series": "on several surfaces: Hf(NEtMe)₄ binds at X–H and loses NEtMe as HNEtMe", "what_changes": "the surface", "here": "Si(100)-(2×1), with one OH and one H on each dimer, and every OH on the same side of the row"}, {"series": "on Si(100)-(2×1), with one OH and one H on each dimer, and every OH on the same side of the row: HfL₄ binds at O–H and loses L as HL", "what_changes": "the ligand L", "here": "NEtMe"}, {"series": "on Si(100)-(2×1), with one OH and one H on each dimer, and every OH on the same side of the row: Hf(NEtMe)₄ loses one NEtMe after another, the first as it arrives from the gas", "what_changes": "the number of ligands already lost", "here": 0}], "method": {"structures": "The slab was cut from the bulk crystal, with 7 atomic layers and an H-capped back. The lowest 2 layers and their H are held. The best arrangements from annealing with the learned potential PET-MAD-S were at most 0.01 eV lower in DFT. The cell has r²SCAN+rVV10's own lattice constants. A learned potential (or in a few steps a rule) proposed the step's product, and r²SCAN+rVV10 in our DFT code relaxed it and the surface before the step. Lower forms may exist. The periodic cell is 10.87 by 10.87 Å at 90°, with about 10 Å of vacuum along z. For this record each method relaxed all but the 32 held atoms again, in that same cell, by our quasi-Newton optimiser on VASP's forces, to 0.015 eV/Å unless a doubt says otherwise.", "dft": "Plane-wave PAW DFT in VASP 6.6.1, with a cutoff of 520 eV, a 2×2 mesh of k-points shifted from Γ by 0.5 and 0.5 of a step, Gaussian smearing of 0.01 eV, a dipole correction, and no spin unless a note says so. A value is r²SCAN+rVV10's unless it names another method.", "vibrations": "Each method's force constants are from central differences of its forces, at ±0.03 Å, or ±0.015 Å for an H on C, N, O, F or another H. Only the atoms whose positions are listed move: the added and the reacting groups, some other groups whose bond to H the step stretches, shortens or turns, and some of the atoms that hold them. The others are held in place, and atoms that a translation of the slab relates share their constants.", "bands": "A band gathers nearby modes with one assignment, and gives their summed intensity and their mean wavenumber, weighted by the intensities of r²SCAN+rVV10's modes. Another method's modes, and those with every moving H replaced by D, are matched by overlap, and left out where that is poor. Modes under 300 cm⁻¹ aren't given, nor the slab's own, nor most that are dark because like groups move out of phase. A band's coupling is the kinetic energy that the held neighbours would have as free masses, as a share of its own. It's stated from 4%, where the band is less sure, and the band is left out from 8%, or from 30% for a ligand's own motion. Some that are given still lie among the slab's own phonons, and would mix with them.", "assignments": "Our code makes the assignments, by each bond's share of the potential energy and the bends' kinetic energies. Shares are rough for bends, and for bonds in a ring or a bridge, so a name with a share under half is unsure too. “On” lists a group's bonded neighbours, and a dash says nothing of a bond's order. Symmetric and antisymmetric compare a bridge's bonds to like atoms, and otherwise the like bonds of the atom that is named first. A skeletal bend changes the directions of the named atom's bonds to heavy atoms. Its share is scaled down above 1100 cm⁻¹, where such motion is mostly recoil. A group is called hydrogen-bonded if its H points towards a C, N, O or F within 2.2 Å, and weakly so within 2.6 Å. Those limits are 2.3 and 2.9 Å for a heavier chalcogen or halogen, and 1.8 and 2.05 Å for a hydride. A force constant is the Cartesian one between the bond's two atoms, along the bond, and not a valence one.", "intensities": "An intensity is the usual double-harmonic one, per mole of cells, for only the named directions of the field. The normal one is from the slope of the whole cell's dipole, so it includes the slab's screening, and is that for a field in the vacuum. That slope is found from the forces in fields of ±0.1 V/Å. The in-plane one sums both directions, from PBEsol's Born charges by perturbation theory, with no dipole correction. These are rough on so few k-points, and what their sum misses zero by is taken off the slab's own heavy atoms. ", "anharmonicity": "“With anharmonicity” is an estimate for stretches of H, which takes each bond as a Morse oscillator whose exponent is from DFT's forces at ±0.06 Å, with one exponent for all of a carbon's H. It's rough for hydrogen-bonded groups."}, "known_errors": ["Against 31 measured bands of groups on semiconductors, r²SCAN+rVV10's wavenumbers (with anharmonicity for stretches of H, and otherwise harmonic) are a median 0.6% off, or 12 cm⁻¹, with 12 too high. 30 are within 6%, and the worst is 7% off. Of 23 differences of 20 cm⁻¹ or more between like bands, 23 have the right sign, and their median error is 30%. That passed our marks, which were a median of 2.5%, nine in ten within 6%, four signs in five, and differences to 50%.", "Intensities weren't checked on surfaces. In 21 measured bands of 8 small gases, r²SCAN+rVV10's are a median 18% off, and lie between 0.7 and 1.6 times the measured ones, which are themselves unsure by 10 to 20%.", "On 10 structures, letting one more shell of atoms move moved the bands above 1200 cm⁻¹ by a median of under 0.1% (at most 0.9%), and moved or split the lower ones by a median 0.7% (at most 7.4%). The former's intensities of over 10 km/mol changed by a median of under 1% (at most 87%).", "On 10 structures, a cutoff of 800 eV with finer grids (or on a metal a finer k-mesh and semicore shells) moved the bands above 1200 cm⁻¹ by a median 0.4% (at most 0.9%), and moved or split the lower ones by a median 0.2% (at most 2.1%). The former's intensities of over 10 km/mol changed by a median 3% (at most 25%).", "Wavenumbers are unscaled, and are for this one structure at rest, with its periodic images moving in phase. Overtones, Fermi resonances, line widths, temperature, other conformers and sites, and coupling to groups that are held are all left out."], "before_the_step": {"moving_atoms": "Si₂H₂O₂", "modes_given": "6 of 18", "bands": [{"assignment": "O–H stretch of OH on Si", "at": "O81 O83", "modes": 2, "harmonic_per_cm": {"r²SCAN+rVV10": 3782, "rev-vdW-DF2": 3650, "PBEsol": 3675}, "with_anharmonicity_per_cm": 3593, "harmonic_with_D_per_cm": 2754, "bond_Å": {"r²SCAN+rVV10": 0.963, "rev-vdW-DF2": 0.974, "PBEsol": 0.974}, "force_constant_eV_per_Å2": 49.2}, {"assignment": "bend of OH on Si", "at": "O81 O83", "share_percent": 68, "mixed_with": "Si–O stretch of OH on Si (18%)", "modes": 2, "harmonic_per_cm": {"r²SCAN+rVV10": 900, "rev-vdW-DF2": 889, "PBEsol": 882}, "range_per_cm": [889, 900], "harmonic_with_D_per_cm": 660}, {"assignment": "Si–O stretch of OH on Si", "at": "O81 O83", "share_percent": 80, "modes": 2, "harmonic_per_cm": {"r²SCAN+rVV10": 817, "rev-vdW-DF2": 783, "PBEsol": 797}, "range_per_cm": [802, 817], "harmonic_with_D_per_cm": 827, "bond_Å": {"r²SCAN+rVV10": 1.667, "rev-vdW-DF2": 1.685, "PBEsol": 1.677}, "force_constant_eV_per_Å2": 23.4}], "positions_Å": "Si55 8.65 10.36 13.69; Si56 11.37 13.08 13.69; O81 8.12 10.74 15.22; H82 8.67 11.37 15.71; O83 10.84 13.46 15.22; H84 11.38 14.09 15.71"}, "after_the_step": {"moving_atoms": "HfSi₂C₉H₂₅N₃O₂", "modes_given": "88 of 126", "bands": [{"assignment": "antisymmetric C–H stretch of CH₃ on C", "at": "C86 C110 C122", "modes": 6, "harmonic_per_cm": {"r²SCAN+rVV10": 3092, "rev-vdW-DF2": 3005, "PBEsol": 3027}, "range_per_cm": [3088, 3099], "with_anharmonicity_per_cm": 2962, "harmonic_with_D_per_cm": 2290, "normal_intensity_km_per_mol": {"r²SCAN+rVV10": 77, "rev-vdW-DF2": 56, "PBEsol": 27}, "in_plane_intensity_km_per_mol": {"PBEsol": 100}, "bond_Å": {"r²SCAN+rVV10": 1.093, "rev-vdW-DF2": 1.102, "PBEsol": 1.103}, "force_constant_eV_per_Å2": 29.7}, {"assignment": "O–H stretch of hydrogen-bonded OH on Si", "at": "O81", "modes": 1, "harmonic_per_cm": {"r²SCAN+rVV10": 3067, "rev-vdW-DF2": 2968, "PBEsol": 2739}, "with_anharmonicity_per_cm": 2757, "harmonic_with_D_per_cm": 2244, "bond_Å": {"r²SCAN+rVV10": 0.996, "rev-vdW-DF2": 1.007, "PBEsol": 1.022}, "force_constant_eV_per_Å2": 33.7, "hydrogen_bond": "1.82 Å from H to N"}, {"assignment": "antisymmetric C–H stretch of CH₃ on N", "at": "C89 C125", "modes": 2, "harmonic_per_cm": {"r²SCAN+rVV10": 3053, "rev-vdW-DF2": 2973, "PBEsol": 2985}, "range_per_cm": [3040, 3072], "by_field_per_cm": {"normal": 3066, "in_plane": 3051}, "with_anharmonicity_per_cm": 2917, "harmonic_with_D_per_cm": 2261, "normal_intensity_km_per_mol": {"r²SCAN+rVV10": 23, "rev-vdW-DF2": 44, "PBEsol": 0.6}, "in_plane_intensity_km_per_mol": {"PBEsol": 52}, "bond_Å": {"r²SCAN+rVV10": 1.095, "rev-vdW-DF2": 1.104, "PBEsol": 1.106}, "force_constant_eV_per_Å2": 29.0}, {"assignment": "C–H stretch of CH₂ on C and N", "at": "C87", "modes": 1, "harmonic_per_cm": {"r²SCAN+rVV10": 3023, "rev-vdW-DF2": 2938, "PBEsol": 2956}, "with_anharmonicity_per_cm": 2885, "harmonic_with_D_per_cm": 2236, "normal_intensity_km_per_mol": {"r²SCAN+rVV10": 1.1, "rev-vdW-DF2": 0.3, "PBEsol": 0.1}, "in_plane_intensity_km_per_mol": {"PBEsol": 15}, "bond_Å": {"r²SCAN+rVV10": 1.098, "rev-vdW-DF2": 1.107, "PBEsol": 1.108}, "force_constant_eV_per_Å2": 28.6}, {"assignment": "symmetric C–H stretch of CH₃ on C", "at": "C86 C110 C122", "modes": 3, "harmonic_per_cm": {"r²SCAN+rVV10": 3014, "rev-vdW-DF2": 2933, "PBEsol": 2948}, "range_per_cm": [3012, 3018], "with_anharmonicity_per_cm": 2885, "harmonic_with_D_per_cm": 2165, "normal_intensity_km_per_mol": {"r²SCAN+rVV10": 13, "rev-vdW-DF2": 14, "PBEsol": 9.4}, "in_plane_intensity_km_per_mol": {"PBEsol": 59}, "bond_Å": {"r²SCAN+rVV10": 1.094, "rev-vdW-DF2": 1.102, "PBEsol": 1.103}, "force_constant_eV_per_Å2": 29.7}, {"assignment": "antisymmetric C–H stretch of CH₂ on C and N", "at": "C123", "share_percent": 80, "mixed_with": "antisymmetric C–H stretch of CH₃ on N (19%)", "modes": 1, "harmonic_per_cm": {"r²SCAN+rVV10": 2997, "rev-vdW-DF2": 2912, "PBEsol": 2926}, "with_anharmonicity_per_cm": 2864, "harmonic_with_D_per_cm": 2221, "normal_intensity_km_per_mol": {"r²SCAN+rVV10": 0.2, "rev-vdW-DF2": 4.1, "PBEsol": 0.0}, "in_plane_intensity_km_per_mol": {"PBEsol": 25}, "bond_Å": {"r²SCAN+rVV10": 1.1, "rev-vdW-DF2": 1.11, "PBEsol": 1.111}, "force_constant_eV_per_Å2": 27.7}, {"assignment": "antisymmetric C–H stretch of CH₃ on N", "at": "C89 C113 C125", "modes": 4, "harmonic_per_cm": {"r²SCAN+rVV10": 2995, "rev-vdW-DF2": 2910, "PBEsol": 2920}, "range_per_cm": [2989, 3002], "with_anharmonicity_per_cm": 2864, "harmonic_with_D_per_cm": 2218, "normal_intensity_km_per_mol": {"r²SCAN+rVV10": 27, "rev-vdW-DF2": 27, "PBEsol": 15}, "in_plane_intensity_km_per_mol": {"PBEsol": 150}, "bond_Å": {"r²SCAN+rVV10": 1.1, "rev-vdW-DF2": 1.109, "PBEsol": 1.111}, "force_constant_eV_per_Å2": 27.6}, {"assignment": "symmetric C–H stretch of CH₂ on C and N", "at": "C123", "modes": 1, "harmonic_per_cm": {"r²SCAN+rVV10": 2959, "rev-vdW-DF2": 2876, "PBEsol": 2883}, "with_anharmonicity_per_cm": 2826, "harmonic_with_D_per_cm": 2152, "normal_intensity_km_per_mol": {"r²SCAN+rVV10": 7.9, "rev-vdW-DF2": 6.3, "PBEsol": 27}, "in_plane_intensity_km_per_mol": {"PBEsol": 16}, "bond_Å": {"r²SCAN+rVV10": 1.1, "rev-vdW-DF2": 1.11, "PBEsol": 1.111}, "force_constant_eV_per_Å2": 27.7}, {"assignment": "symmetric C–H stretch of CH₃ on N", "at": "C89 C113 C125", "modes": 3, "harmonic_per_cm": {"r²SCAN+rVV10": 2941, "rev-vdW-DF2": 2861, "PBEsol": 2869}, "range_per_cm": [2932, 2951], "by_field_per_cm": {"normal": 2944, "in_plane": 2939}, "with_anharmonicity_per_cm": 2807, "harmonic_with_D_per_cm": 2110, "normal_intensity_km_per_mol": {"r²SCAN+rVV10": 100, "rev-vdW-DF2": 97, "PBEsol": 21}, "in_plane_intensity_km_per_mol": {"PBEsol": 350}, "bond_Å": {"r²SCAN+rVV10": 1.1, "rev-vdW-DF2": 1.109, "PBEsol": 1.111}, "force_constant_eV_per_Å2": 27.6}, {"assignment": "antisymmetric C–H stretch of CH₂ on C and N", "at": "C111", "modes": 1, "harmonic_per_cm": {"r²SCAN+rVV10": 2936, "rev-vdW-DF2": 2845, "PBEsol": 2867}, "with_anharmonicity_per_cm": 2796, "harmonic_with_D_per_cm": 2177, "normal_intensity_km_per_mol": {"r²SCAN+rVV10": 7.7, "rev-vdW-DF2": 7.9, "PBEsol": 35}, "in_plane_intensity_km_per_mol": {"PBEsol": 38}, "bond_Å": {"r²SCAN+rVV10": 1.104, "rev-vdW-DF2": 1.113, "PBEsol": 1.115}, "force_constant_eV_per_Å2": 26.6}, {"assignment": "C–H stretch of CH₂ on C and N", "at": "C87", "modes": 1, "harmonic_per_cm": {"r²SCAN+rVV10": 2933, "rev-vdW-DF2": 2847, "PBEsol": 2858}, "with_anharmonicity_per_cm": 2795, "harmonic_with_D_per_cm": 2139, "normal_intensity_km_per_mol": {"r²SCAN+rVV10": 5.2, "rev-vdW-DF2": 8.1, "PBEsol": 10}, "in_plane_intensity_km_per_mol": {"PBEsol": 66}, "bond_Å": {"r²SCAN+rVV10": 1.103, "rev-vdW-DF2": 1.113, "PBEsol": 1.114}, "force_constant_eV_per_Å2": 26.9}, {"assignment": "symmetric C–H stretch of CH₂ on C and N", "at": "C111", "modes": 1, "harmonic_per_cm": {"r²SCAN+rVV10": 2920, "rev-vdW-DF2": 2835, "PBEsol": 2851}, "with_anharmonicity_per_cm": 2780, "harmonic_with_D_per_cm": 2121, "normal_intensity_km_per_mol": {"r²SCAN+rVV10": 8.2, "rev-vdW-DF2": 10, "PBEsol": 8.8}, "in_plane_intensity_km_per_mol": {"PBEsol": 59}, "bond_Å": {"r²SCAN+rVV10": 1.104, "rev-vdW-DF2": 1.113, "PBEsol": 1.115}, "force_constant_eV_per_Å2": 26.6}, {"assignment": "antisymmetric deformation of CH₃ on N", "at": "C89 C113 C125", "share_percent": 73, "modes": 3, "harmonic_per_cm": {"r²SCAN+rVV10": 1501, "rev-vdW-DF2": 1457, "PBEsol": 1436}, "range_per_cm": [1498, 1504], "harmonic_with_D_per_cm": 1084, "normal_intensity_km_per_mol": {"r²SCAN+rVV10": 6.7, "rev-vdW-DF2": 5.8, "PBEsol": 6.4}, "in_plane_intensity_km_per_mol": {"PBEsol": 30}}, {"assignment": "scissor of CH₂ on C and N", "at": "C87 C111", "share_percent": 46, "mixed_with": "antisymmetric deformation of CH₃ on C (30%); antisymmetric deformation of CH₃ on N (15%)", "modes": 2, "harmonic_per_cm": {"r²SCAN+rVV10": 1491, "rev-vdW-DF2": 1448, "PBEsol": 1428}, "harmonic_with_D_per_cm": 1092, "normal_intensity_km_per_mol": {"r²SCAN+rVV10": 0.7, "rev-vdW-DF2": 0.5, "PBEsol": 0.2}, "in_plane_intensity_km_per_mol": {"PBEsol": 7.1}}, {"assignment": "antisymmetric deformation of CH₃ on C", "at": "C86 C110 C122", "share_percent": 62, "mixed_with": "scissor of CH₂ on C and N (19%); antisymmetric deformation of CH₃ on N (14%)", "modes": 7, "harmonic_per_cm": {"r²SCAN+rVV10": 1473, "rev-vdW-DF2": 1431, "PBEsol": 1409}, "range_per_cm": [1465, 1488], "harmonic_with_D_per_cm": 1059, "normal_intensity_km_per_mol": {"r²SCAN+rVV10": 11, "rev-vdW-DF2": 11, "PBEsol": 15}, "in_plane_intensity_km_per_mol": {"PBEsol": 61}}, {"assignment": "antisymmetric deformation of CH₃ on N", "at": "C89 C113 C125", "share_percent": 68, "mixed_with": "antisymmetric deformation of CH₃ on C (17%)", "modes": 3, "harmonic_per_cm": {"r²SCAN+rVV10": 1444, "rev-vdW-DF2": 1405, "PBEsol": 1376}, "range_per_cm": [1431, 1462], "by_field_per_cm": {"normal": 1450, "in_plane": 1442}, "harmonic_with_D_per_cm": 1038, "normal_intensity_km_per_mol": {"r²SCAN+rVV10": 5.1, "rev-vdW-DF2": 4.8, "PBEsol": 6.3}, "in_plane_intensity_km_per_mol": {"PBEsol": 25}}, {"assignment": "umbrella of CH₃ on N", "at": "C89 C113 C125", "modes": 3, "harmonic_per_cm": {"r²SCAN+rVV10": 1437, "rev-vdW-DF2": 1401, "PBEsol": 1376}, "range_per_cm": [1430, 1443], "harmonic_with_D_per_cm": 1107, "normal_intensity_km_per_mol": {"r²SCAN+rVV10": 0.7, "rev-vdW-DF2": 0.8, "PBEsol": 0.8}, "in_plane_intensity_km_per_mol": {"PBEsol": 22}}, {"assignment": "umbrella of CH₃ on C", "at": "C86 C110 C122", "share_percent": 69, "mixed_with": "wag of CH₂ on C and N (21%)", "modes": 3, "harmonic_per_cm": {"r²SCAN+rVV10": 1382, "rev-vdW-DF2": 1349, "PBEsol": 1331}, "range_per_cm": [1379, 1397], "by_field_per_cm": {"normal": 1393, "in_plane": 1381}, "normal_intensity_km_per_mol": {"r²SCAN+rVV10": 6.8, "rev-vdW-DF2": 5.6, "PBEsol": 10}, "in_plane_intensity_km_per_mol": {"PBEsol": 89}}, {"assignment": "wag of CH₂ on C and N", "at": "C87 C111 C123", "share_percent": 58, "mixed_with": "umbrella of CH₃ on C (27%)", "modes": 3, "harmonic_per_cm": {"r²SCAN+rVV10": 1370, "rev-vdW-DF2": 1337, "PBEsol": 1316}, "range_per_cm": [1367, 1374], "normal_intensity_km_per_mol": {"r²SCAN+rVV10": 5.2, "rev-vdW-DF2": 5.6, "PBEsol": 4.4}, "in_plane_intensity_km_per_mol": {"PBEsol": 5.6}}, {"assignment": "twist of CH₂ on C and N", "at": "C87 C123", "share_percent": 60, "modes": 2, "harmonic_per_cm": {"r²SCAN+rVV10": 1341, "rev-vdW-DF2": 1299, "PBEsol": 1283}, "range_per_cm": [1335, 1344], "by_field_per_cm": {"normal": 1335, "in_plane": 1343}, "normal_intensity_km_per_mol": {"r²SCAN+rVV10": 6.7, "rev-vdW-DF2": 6.9, "PBEsol": 5.5}, "in_plane_intensity_km_per_mol": {"PBEsol": 25}}, {"assignment": "twist of CH₂ on C and N", "at": "C111", "share_percent": 74, "mixed_with": "rock of CH₃ on C (19%)", "modes": 1, "harmonic_per_cm": {"r²SCAN+rVV10": 1292, "rev-vdW-DF2": 1254, "PBEsol": 1238}, "normal_intensity_km_per_mol": {"r²SCAN+rVV10": 0.2, "rev-vdW-DF2": 0.2, "PBEsol": 0.0}, "in_plane_intensity_km_per_mol": {"PBEsol": 2.1}}, {"assignment": "rock of CH₃ on N", "at": "C89 C113 C125", "share_percent": 29, "mixed_with": "rock of CH₃ on C (18%)", "modes": 3, "harmonic_per_cm": {"r²SCAN+rVV10": 1246, "rev-vdW-DF2": 1209, "PBEsol": 1210}, "range_per_cm": [1226, 1255], "by_field_per_cm": {"normal": 1254, "in_plane": 1244}, "normal_intensity_km_per_mol": {"r²SCAN+rVV10": 19, "rev-vdW-DF2": 19, "PBEsol": 27}, "in_plane_intensity_km_per_mol": {"PBEsol": 140}}, {"assignment": "N–C stretch of CH₂ on C and N", "at": "C87 C123", "share_percent": 32, "mixed_with": "N–C stretch of CH₃ on N (31%)", "modes": 2, "harmonic_per_cm": {"r²SCAN+rVV10": 1168, "rev-vdW-DF2": 1142, "PBEsol": 1163}, "range_per_cm": [1159, 1174], "normal_intensity_km_per_mol": {"r²SCAN+rVV10": 32, "rev-vdW-DF2": 31, "PBEsol": 28}, "in_plane_intensity_km_per_mol": {"PBEsol": 79}, "bond_Å": {"r²SCAN+rVV10": 1.464, "rev-vdW-DF2": 1.469, "PBEsol": 1.461}, "force_constant_eV_per_Å2": 17.9}, {"assignment": "rock of CH₂ on C and N", "at": "C111", "share_percent": 32, "mixed_with": "rock of CH₃ on C (29%); rock of CH₃ on N (16%)", "modes": 1, "harmonic_per_cm": {"r²SCAN+rVV10": 1158, "rev-vdW-DF2": 1123, "PBEsol": 1110}, "normal_intensity_km_per_mol": {"r²SCAN+rVV10": 2.4, "rev-vdW-DF2": 0.1, "PBEsol": 6.3}, "in_plane_intensity_km_per_mol": {"PBEsol": 32}}, {"assignment": "N–C stretch of CH₃ on N", "at": "C113", "share_percent": 35, "mixed_with": "N–C stretch of CH₂ on C and N (28%); C–C stretch of CH₃ on C (16%)", "modes": 1, "harmonic_per_cm": {"r²SCAN+rVV10": 1142, "rev-vdW-DF2": 1115, "PBEsol": 1136}, "normal_intensity_km_per_mol": {"r²SCAN+rVV10": 19, "rev-vdW-DF2": 17, "PBEsol": 11}, "in_plane_intensity_km_per_mol": {"PBEsol": 28}, "bond_Å": {"r²SCAN+rVV10": 1.455, "rev-vdW-DF2": 1.46, "PBEsol": 1.451}, "force_constant_eV_per_Å2": 19.1}, {"assignment": "rock of CH₃ on N", "at": "C89 C113 C125", "share_percent": 59, "mixed_with": "rock of CH₃ on C (14%)", "modes": 4, "harmonic_per_cm": {"r²SCAN+rVV10": 1131, "rev-vdW-DF2": 1098, "PBEsol": 1094}, "range_per_cm": [1097, 1135], "harmonic_with_D_per_cm": 888, "normal_intensity_km_per_mol": {"r²SCAN+rVV10": 2.6, "rev-vdW-DF2": 1.2, "PBEsol": 0.7}, "in_plane_intensity_km_per_mol": {"PBEsol": 20}}, {"assignment": "rock of CH₃ on C", "at": "C110 C122", "share_percent": 39, "mixed_with": "rock of CH₃ on N (23%)", "modes": 2, "harmonic_per_cm": {"r²SCAN+rVV10": 1101, "rev-vdW-DF2": 1068, "PBEsol": 1059}, "range_per_cm": [1088, 1106], "by_field_per_cm": {"normal": 1098, "in_plane": 1104}, "normal_intensity_km_per_mol": {"r²SCAN+rVV10": 9.5, "rev-vdW-DF2": 6.3, "PBEsol": 1.3}, "in_plane_intensity_km_per_mol": {"PBEsol": 15}}, {"assignment": "bend of OH on Si", "at": "O81", "share_percent": 64, "modes": 1, "harmonic_per_cm": {"r²SCAN+rVV10": 1091, "rev-vdW-DF2": 1059, "PBEsol": 1069}, "harmonic_with_D_per_cm": 784}, {"assignment": "C–C stretch of CH₃ on C", "at": "C86 C122", "share_percent": 32, "mixed_with": "rock of CH₃ on C (26%)", "modes": 2, "harmonic_per_cm": {"r²SCAN+rVV10": 1075, "rev-vdW-DF2": 1045, "PBEsol": 1048}, "normal_intensity_km_per_mol": {"r²SCAN+rVV10": 1.9, "rev-vdW-DF2": 2.2, "PBEsol": 0.1}, "in_plane_intensity_km_per_mol": {"PBEsol": 7.1}, "bond_Å": {"r²SCAN+rVV10": 1.524, "rev-vdW-DF2": 1.53, "PBEsol": 1.522}, "force_constant_eV_per_Å2": 17.6}, {"assignment": "N–C stretch of CH₃ on N", "at": "C89 C113 C125", "share_percent": 34, "mixed_with": "C–C stretch of CH₃ on C (30%)", "modes": 3, "harmonic_per_cm": {"r²SCAN+rVV10": 1007, "rev-vdW-DF2": 983, "PBEsol": 993}, "range_per_cm": [995, 1034], "by_field_per_cm": {"normal": 1012, "in_plane": 1007}, "normal_intensity_km_per_mol": {"r²SCAN+rVV10": 11, "rev-vdW-DF2": 4.3, "PBEsol": 4.7}, "in_plane_intensity_km_per_mol": {"PBEsol": 240}, "bond_Å": {"r²SCAN+rVV10": 1.454, "rev-vdW-DF2": 1.459, "PBEsol": 1.451}, "force_constant_eV_per_Å2": 19.6}, {"assignment": "Si–O stretch of O on Hf and Si", "at": "O83", "share_percent": 62, "mixed_with": "Hf–O stretch of O on Hf and Si (21%)", "modes": 1, "harmonic_per_cm": {"r²SCAN+rVV10": 965, "rev-vdW-DF2": 927, "PBEsol": 937}, "harmonic_with_D_per_cm": 967, "bond_Å": {"r²SCAN+rVV10": 1.638, "rev-vdW-DF2": 1.654, "PBEsol": 1.651}, "force_constant_eV_per_Å2": 24.5}, {"assignment": "rock of CH₃ on C", "at": "C110", "share_percent": 21, "mixed_with": "C–C stretch of CH₃ on C (17%); N–C stretch of CH₂ on C and N (16%)", "modes": 1, "harmonic_per_cm": {"r²SCAN+rVV10": 903, "rev-vdW-DF2": 876, "PBEsol": 878}, "harmonic_with_D_per_cm": 733, "normal_intensity_km_per_mol": {"r²SCAN+rVV10": 19, "rev-vdW-DF2": 25, "PBEsol": 29}, "in_plane_intensity_km_per_mol": {"PBEsol": 10}}, {"assignment": "C–C stretch of CH₃ on C", "at": "C86", "share_percent": 31, "mixed_with": "N–C stretch of CH₂ on C and N (26%)", "modes": 1, "harmonic_per_cm": {"r²SCAN+rVV10": 891, "rev-vdW-DF2": 868, "PBEsol": 875}, "harmonic_with_D_per_cm": 738, "normal_intensity_km_per_mol": {"r²SCAN+rVV10": 10, "rev-vdW-DF2": 11, "PBEsol": 0.0}, "in_plane_intensity_km_per_mol": {"PBEsol": 72}, "bond_Å": {"r²SCAN+rVV10": 1.525, "rev-vdW-DF2": 1.53, "PBEsol": 1.523}, "force_constant_eV_per_Å2": 17.5}, {"assignment": "N–C stretch of CH₂ on C and N", "at": "C123", "share_percent": 27, "mixed_with": "C–C stretch of CH₃ on C (17%)", "modes": 1, "harmonic_per_cm": {"r²SCAN+rVV10": 882, "rev-vdW-DF2": 855}, "harmonic_with_D_per_cm": 729, "normal_intensity_km_per_mol": {"r²SCAN+rVV10": 1.2, "rev-vdW-DF2": 2.3}, "bond_Å": {"r²SCAN+rVV10": 1.47, "rev-vdW-DF2": 1.475, "PBEsol": 1.468}, "force_constant_eV_per_Å2": 17.1}, {"assignment": "Si–O stretch of OH on Si", "at": "O81", "modes": 1, "harmonic_per_cm": {"r²SCAN+rVV10": 856, "rev-vdW-DF2": 819, "PBEsol": 851}, "harmonic_with_D_per_cm": 857, "bond_Å": {"r²SCAN+rVV10": 1.651, "rev-vdW-DF2": 1.668, "PBEsol": 1.654}, "force_constant_eV_per_Å2": 24.4}, {"assignment": "torsion of OH on Si", "at": "O81", "share_percent": 71, "modes": 1, "harmonic_per_cm": {"r²SCAN+rVV10": 813, "rev-vdW-DF2": 791}, "harmonic_with_D_per_cm": 595, "normal_intensity_km_per_mol": {"r²SCAN+rVV10": 0.3, "rev-vdW-DF2": 0.3}}, {"assignment": "rock of CH₂ on C and N", "at": "C87 C111 C123", "share_percent": 44, "mixed_with": "rock of CH₃ on C (43%)", "modes": 3, "harmonic_per_cm": {"r²SCAN+rVV10": 802, "rev-vdW-DF2": 776, "PBEsol": 765}, "range_per_cm": [795, 812], "harmonic_with_D_per_cm": 591, "normal_intensity_km_per_mol": {"r²SCAN+rVV10": 2.8, "rev-vdW-DF2": 2.6, "PBEsol": 2.3}, "in_plane_intensity_km_per_mol": {"PBEsol": 4.2}}, {"assignment": "Hf–N stretch of N on two C and Hf", "at": "N88 N112 N124", "share_percent": 33, "modes": 3, "harmonic_per_cm": {"r²SCAN+rVV10": 558, "rev-vdW-DF2": 541, "PBEsol": 539}, "range_per_cm": [519, 579], "harmonic_with_D_per_cm": 489, "bond_Å": {"r²SCAN+rVV10": 2.034, "rev-vdW-DF2": 2.045, "PBEsol": 2.038}, "force_constant_eV_per_Å2": 18.0}, {"assignment": "Hf–O stretch of O on Hf and Si", "at": "O83", "share_percent": 52, "mixed_with": "motion of the slab's own bonds (21%); Si–O stretch of O on Hf and Si (17%)", "modes": 1, "harmonic_per_cm": {"r²SCAN+rVV10": 472, "rev-vdW-DF2": 455, "PBEsol": 457}, "harmonic_with_D_per_cm": 474, "bond_Å": {"r²SCAN+rVV10": 1.961, "rev-vdW-DF2": 1.97, "PBEsol": 1.959}, "force_constant_eV_per_Å2": 19.3}, {"assignment": "rock of CH₃ on C", "at": "C110", "share_percent": 23, "mixed_with": "skeletal bend at N on two C and Hf (22%); skeletal bend at Hf on three N and O (18%)", "modes": 1, "harmonic_per_cm": {"r²SCAN+rVV10": 449, "rev-vdW-DF2": 432, "PBEsol": 430}, "harmonic_with_D_per_cm": 400, "normal_intensity_km_per_mol": {"r²SCAN+rVV10": 0.7, "rev-vdW-DF2": 0.6, "PBEsol": 0.8}, "in_plane_intensity_km_per_mol": {"PBEsol": 25}}, {"assignment": "skeletal bend at N on two C and Hf", "at": "N88 N124", "share_percent": 36, "mixed_with": "skeletal bend at Hf on three N and O (22%)", "modes": 2, "harmonic_per_cm": {"r²SCAN+rVV10": 436, "rev-vdW-DF2": 421, "PBEsol": 415}, "range_per_cm": [421, 436], "harmonic_with_D_per_cm": 395}, {"assignment": "torsion of CH₃ on C", "at": "C110", "share_percent": 25, "mixed_with": "skeletal bend at Hf on three N and O (23%); skeletal bend at N on two C and Hf (21%)", "modes": 1, "harmonic_per_cm": {"r²SCAN+rVV10": 318, "rev-vdW-DF2": 305, "PBEsol": 299}, "normal_intensity_km_per_mol": {"r²SCAN+rVV10": 1.1, "rev-vdW-DF2": 1.1, "PBEsol": 1.1}, "in_plane_intensity_km_per_mol": {"PBEsol": 11}, "lower_modes": "Most of the intensity with this assignment is in modes under 300 cm⁻¹, which aren't given, if all three directions of the field are summed."}]}, "difference_spectrum": {"about": "r²SCAN+rVV10's harmonic spectrum of the moving groups alone, after the step less before, for a field along the normal, with Gaussian lines 20 cm⁻¹ wide at half height. These are its largest peaks above 1050 cm⁻¹ that come from the bands given, each as the km/mol of one line of the same height. A band that only shifts makes a loss beside a gain, though one of the two can be too low or too weak to be listed. Gases aren't included. Nor are any groups that were held, whose intensities can change by as much or more, as an adsorbate screens or turns them.", "peaks": [{"per_cm": 3782, "mostly": "O–H stretch of OH on Si"}, {"per_cm": 3068, "mostly": "O–H stretch of hydrogen-bonded OH on Si"}, {"per_cm": 2996, "gain": 23, "mostly": "antisymmetric C–H stretch of CH₃ on N"}, {"per_cm": 2942, "gain": 95, "mostly": "symmetric C–H stretch of CH₃ on N"}, {"per_cm": 1499, "gain": 7.3, "mostly": "antisymmetric deformation of CH₃ on N"}, {"per_cm": 1477, "gain": 10, "mostly": "antisymmetric deformation of CH₃ on C"}, {"per_cm": 1374, "gain": 6.0, "mostly": "wag of CH₂ on C and N"}, {"per_cm": 1335, "gain": 6.7, "mostly": "twist of CH₂ on C and N"}, {"per_cm": 1255, "gain": 18, "mostly": "rock of CH₃ on N"}, {"per_cm": 1172, "gain": 24, "mostly": "N–C stretch of CH₂ on C and N"}, {"per_cm": 1144, "gain": 23, "mostly": "N–C stretch of CH₃ on N"}, {"per_cm": 1091, "mostly": "bend of OH on Si"}], "held_groups": "By PBEsol's forces in fields of ±0.1 V/Å, and with each bond as a local mode, the held bonds' stretches' summed normal intensity goes from 34 to 12 km/mol for 2 O–H and from 57 to 50 km/mol for 4 Si–H."}, "run_times": ["r²SCAN+rVV10 relaxation in VASP, after a rough warm-up in PBEsol, 2 runs (84 to 120 atoms): 251 to 1,631 s each on 32 vCPUs (AMD EPYC, Intel Xeon).", "r²SCAN+rVV10 force constants and dipole derivatives by finite differences in VASP, after a rough warm-up in PBEsol, 13 runs (84 to 120 atoms): 1,071 to 10,440 s each on 32 vCPUs (AMD EPYC, Intel Xeon).", "r²SCAN+rVV10 forces in two fields along the normal in VASP, after a rough warm-up in PBEsol, 2 runs (84 to 120 atoms): 486 to 654 s each on 32 vCPUs (AMD EPYC).", "rev-vdW-DF2 relaxation in VASP, after a rough warm-up in PBEsol, 2 runs (84 to 120 atoms): 2,258 to 2,473 s each on 16 vCPUs (AMD EPYC).", "rev-vdW-DF2 force constants and dipole derivatives by finite differences in VASP, after a rough warm-up in PBEsol, 8 runs (84 to 120 atoms): 921 to 11,667 s each on 16 vCPUs (AMD EPYC, Intel Xeon).", "rev-vdW-DF2 forces in two fields along the normal in VASP, after a rough warm-up in PBEsol, 2 runs (84 to 120 atoms): 386 to 1,100 s each on 16 vCPUs (AMD EPYC).", "PBEsol relaxation in VASP, after a rough warm-up in PBEsol, 2 runs (84 to 120 atoms): 267 to 2,313 s each on 16 vCPUs (AMD EPYC, Intel Xeon).", "PBEsol force constants and dipole derivatives by finite differences in VASP, after a rough warm-up in PBEsol, 8 runs (84 to 120 atoms): 599 to 8,984 s each on 16 vCPUs (AMD EPYC, Intel Xeon).", "PBEsol Born charges by perturbation theory in VASP, after a rough warm-up in PBEsol, 2 runs (84 to 120 atoms): 2,509 to 3,145 s each on 16 vCPUs (AMD EPYC).", "PBEsol forces in two fields along the normal in VASP, after a rough warm-up in PBEsol, 2 runs (84 to 120 atoms): 307 to 695 s each on 16 vCPUs (AMD EPYC)."]}